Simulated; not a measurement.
{"formula": "C16H16O5S", "space_group": "P-1", "property": "orbital make-up of the electronic states", "method": {"name": "r²SCAN+rVV10, with Löwdin's projections of the states", "program": "our DFT code", "known_error": "In our tests on 61 crystals, our DFT code and VASP agreed within 0.05 eV on a centre and 1 point on a share nine times in ten, but another choice of orbitals often changes a share by 10 to 60% of itself, and typically moves a centre by 0.1 eV, or by 0.3 for an early metal's d and 0.7 for a metal's p."}, "notes": ["Our DFT code projects the states on free atoms' orbitals, made orthogonal by Löwdin's method, and our own script averages over energy, so counts and shares are approximate.", "A shell's centre is the mean energy of the middle 80% of its filled states, over all its element's atoms, and its marks are the means around their 10% and 90% points. Its count includes its share of the bonds, so a formally empty shell has one too.", "Energies are from the valence-band top, and states are counted down to −12 eV. A shell may have gaps between its marks, so its centre is a mean and needn't be a level. Weight in a distant band can pull a mark far out, and the centre too.", "The shares of the highest filled and the lowest empty state are means over any states that are degenerate with them. Those within 0.3 eV can differ, since a flatter band nearby can outweigh that state.", "The rest of the states lies in shells that aren't named, such as most elements' outer s, or in no orbital, as between the atoms.", "The remaining notes are on the crystal's structure and ground state.", "In a crystal of molecules, the gap in r²SCAN+rVV10 was typically 35 to 45% narrower than by G₀W₀ in our tests."], "caution": "Some of these results are doubtful; see the notes after them.", "values": {"filled_shells": {"C 2p": {"electrons_per_atom": 2.8, "centre_eV": -4.72, "lower_mark_eV": -9.3, "upper_mark_eV": -1.0}, "H 1s": {"electrons_per_atom": 0.7, "centre_eV": -5.42, "lower_mark_eV": -9.9, "upper_mark_eV": -2.5}, "O 2p": {"electrons_per_atom": 4.6, "centre_eV": -3.96, "lower_mark_eV": -8.0, "upper_mark_eV": -1.2}, "S 3p": {"electrons_per_atom": 1.4, "centre_eV": -7.19, "lower_mark_eV": -10.2, "upper_mark_eV": -3.9}}, "shares_within_0.3_eV_of_the_valence_band_top_percent": {"O 2p": 48, "C 2p": 43, "H 1s": 7, "the rest": 2}, "shares_within_0.3_eV_of_the_conduction_band_bottom_percent": {"C 2p": 74, "O 2p": 21, "the rest": 4}, "shares_of_the_highest_filled_state_percent": {"C 2p": 71, "O 2p": 25, "H 1s": 3, "the rest": 1}, "shares_of_the_lowest_empty_state_percent": {"C 2p": 74, "O 2p": 21, "H 1s": 1, "the rest": 4}}, "structure": {"cell": {"a": 8.413, "b": 9.443, "c": 9.797, "alpha": 75.25, "beta": 84.42, "gamma": 70.13}, "sites": [["C", "2i", 0.0126, 0.0578, 0.2875], ["C", "2i", 0.0385, 0.0155, 0.797], ["C", "2i", 0.0293, 0.5796, 0.1916], ["C", "2i", 0.046, 0.7752, 0.5426], ["C", "2i", 0.1036, 0.8525, 0.6301], ["C", "2i", 0.1597, 0.503, 0.0946], ["C", "2i", 0.2089, 1.0005, 0.7985], ["C", "2i", 0.2156, 0.3415, 0.1167], ["C", "2i", 0.2288, 0.5889, 0.9824], ["C", "2i", 0.2756, 0.8398, 0.6318], ["C", "2i", 0.3275, 0.9141, 0.7166], ["C", "2i", 0.3356, 0.2666, 0.0288], ["C", "2i", 0.3502, 0.5158, 0.8937], ["C", "2i", 0.364, 0.3372, 0.5735], ["C", "2i", 0.4017, 0.3555, 0.917], ["C", "2i", 0.4426, 0.2631, 0.4539], ["H", "2i", -0.0347, 0.701, 0.1424], ["H", "2i", 0.0538, 0.9164, 0.1398], ["H", "2i", 0.0648, 0.4791, 0.7786], ["H", "2i", 0.0878, 0.5752, 0.2883], ["H", "2i", 0.1451, 0.0449, 0.2928], ["H", "2i", 0.1412, 0.7183, 0.4706], ["H", "2i", 0.1639, 0.2746, 0.2051], ["H", "2i", 0.1883, 0.7142, 0.9641], ["H", "2i", 0.2519, 0.0557, 0.865], ["H", "2i", 0.2286, 0.3563, 0.5776], ["H", "2i", 0.3772, 0.1414, 0.0466], ["H", "2i", 0.4068, 0.5815, 0.8085], ["H", "2i", 0.3802, 0.3348, 0.3548], ["H", "2i", 0.3899, 0.4449, 0.5645], ["H", "2i", 0.4283, 0.1488, 0.474], ["H", "2i", 0.459, 0.9038, 0.721], ["O", "2i", 0.0983, 0.2287, 0.453], ["O", "2i", 0.3536, 0.888, 0.1215], ["O", "2i", 0.3711, 0.632, 0.2823], ["O", "2i", 0.3827, 0.7495, 0.5522], ["O", "2i", 0.4342, 0.2263, 0.7038], ["S", "2i", 0.4522, 0.7371, 0.1983]], "relaxed_in": "r²SCAN+rVV10", "starting_structure": "a measured one from the Crystallography Open Database"}, "ground_state": {"method": "r²SCAN+rVV10", "program": "our DFT code", "energy_above_hull_meV_per_atom": 226, "magnetic_order": "none"}, "notes_on_the_results": {"notes": ["What a shell has below the lowest energy that is counted, as in the 2s bands of N, O and F, is left out, so its count can be short. That limit may run through a band here, so the marks and centres of S 3p may depend on it."]}, "run_times": {"this_property": ["Our DFT code, r²SCAN+rVV10 single point with density of states (76 atoms, 36 k-points, 294-point k-mesh for the density of states): 2.5 min on 16 vCPUs (AMD EPYC)."]}}